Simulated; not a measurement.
{"formula": "NaGa3Te5", "space_group": "R32", "property": "orbital make-up of the electronic states", "method": {"name": "r²SCAN+rVV10, with Löwdin's projections of the states", "program": "our DFT code", "known_error": "In our tests on 61 crystals, our DFT code and VASP agreed within 0.05 eV on a centre and 1 point on a share nine times in ten, but another choice of orbitals often changes a share by 10 to 60% of itself, and typically moves a centre by 0.1 eV, or by 0.3 for an early metal's d and 0.7 for a metal's p."}, "notes": ["Our DFT code projects the states on free atoms' orbitals, made orthogonal by Löwdin's method, and our own script averages over energy, so counts and shares are approximate.", "A shell's centre is the mean energy of the middle 80% of its filled states, over all its element's atoms, and its marks are the means around their 10% and 90% points. Its count includes its share of the bonds, so a formally empty shell has one too.", "Energies are from the valence-band top, and states are counted down to −17 eV. A shell may have gaps between its marks, so its centre is a mean and needn't be a level. Weight in a distant band can pull a mark far out, and the centre too.", "The shares of the highest filled and the lowest empty state are means over any states that are degenerate with them. Those within 0.3 eV can differ, since a flatter band nearby can outweigh that state.", "The rest of the states lies in shells that aren't named, such as most elements' outer s, or in no orbital, as between the atoms. Most metals' empty p shells aren't projected on, so their neighbours' counts and shares take in part of that weight.", "These states are calculated without spin–orbit coupling, which would split Te 5p.", "The remaining notes are on the crystal's structure and ground state.", "The gap in r²SCAN+rVV10 is typically 20 to 30% too narrow, by our tests.", "With spin–orbit coupling a gap in r²SCAN+rVV10 is usually too narrow, so it needn't be nearer the real one than the gap without."], "caution": "The crystal's structure or ground state is in some doubt; see the notes after the results.", "structure": {"cell": {"a": 14.636, "c": 17.793}, "sites": [["Na", "3a", 0, 0, 0], ["Na", "9e", 0.2552, 0, 0.5], ["Ga", "18f", 0.0042, 0.59, 0.7477], ["Ga", "18f", 0.0759, 0.8863, 0.2624], ["Te", "6c", 0, 0, 0.3276], ["Te", "9d", 0.4214, 0, 0], ["Te", "9e", 0.8283, 0, 0.5], ["Te", "18f", 0.0344, 0.5682, 0.3964], ["Te", "18f", 0.0619, 0.1907, 0.1214]], "relaxed_in": "r²SCAN+rVV10", "starting_structure": "a measured one from the Crystallography Open Database"}, "values": {"filled_shells": {"Ga 4s": {"electrons_per_atom": 1.2, "centre_eV": -6.78, "lower_mark_eV": -11.7, "upper_mark_eV": -4.0}, "Ga 4p": {"electrons_per_atom": 1.9, "centre_eV": null, "lower_mark_eV": null, "upper_mark_eV": -1.5}, "Te 5s": {"electrons_per_atom": 1.7, "centre_eV": -10.66, "lower_mark_eV": -12.0, "upper_mark_eV": -6.1}, "Te 5p": {"electrons_per_atom": 4.3, "centre_eV": -2.18, "lower_mark_eV": -5.2, "upper_mark_eV": -0.6}}, "shares_within_0.3_eV_of_the_valence_band_top_percent": {"Te 5p": 96, "Ga 4p": 2, "Te 5s": 1, "the rest": 2}, "shares_within_0.3_eV_of_the_conduction_band_bottom_percent": {"Te 5p": 42, "Ga 4s": 34, "Ga 4p": 13, "Te 5s": 5, "the rest": 6}, "shares_of_the_highest_filled_state_percent": {"Te 5p": 96, "Ga 4p": 2, "Te 5s": 1, "the rest": 2}, "shares_of_the_lowest_empty_state_percent": {"Te 5p": 40, "Ga 4s": 33, "Ga 4p": 14, "Te 5s": 6, "the rest": 6}}, "ground_state": {"method": "r²SCAN+rVV10", "program": "our DFT code", "energy_above_hull_meV_per_atom": 0, "magnetic_order": "none"}, "notes_on_the_results": {"notes": ["Part of Ga 4p lies far down, among the s bands, which pull its lower mark down to −11.2 eV, and can pull its centre too, which comes out at −4.65 eV, so neither is given as a value.", "The remaining notes are on the crystal's structure and ground state.", "The ground state's band edges weren't searched for again with spin–orbit coupling, so its gap with that may be too wide."]}, "run_times": {"this_property": ["Our DFT code, r²SCAN+rVV10 single point with density of states (36 atoms, 3×3×3 k-mesh, 6×6×6 k-mesh for the density of states): 3.9 min on 16 vCPUs (AMD EPYC)."]}}